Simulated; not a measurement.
{"series": "A molecule breaks one of a surface atom's bonds (the etchant: HCl; the proton's relay: H₂O; the surface: β-Si₃N₄(0001) with 6.0 Cl and 6.0 NH per nm²; the site: 1; the atom's end groups: Cl; the atom's bonds to the solid: 3; the kind of bond: one to the solid)", "what_changes": "the bond", "about": "These values are gathered from the members' own records, and the series may have further members that aren't given here. A pair of members is compared in the methods that have both. The methods disagree on it if two put it in opposite orders, each by more than any stated margin, and it's otherwise too close to tell if one is within that margin. Signs are counted likewise. A percentage is null where the mean size is within the margin. Agreement between methods doesn't show that they're right.", "quantities": [{"quantity": "the adsorption energy, in eV", "methods_and_checks": ["Plane-wave PAW DFT on slabs in VASP 6.6.1, with no zero-point terms. A learned potential proposed the structures, r²SCAN+rVV10 converged them, and any other method is a single point on those. Where 17 saddles from the same search were set against experiments, mostly for small molecules on silicon and metals, r²SCAN+rVV10's energy from the gas was off by 0.38 eV on average (70% of their mean size), and too low in 16. Against seven measured activation energies of eliminations from silanes, halodisilanes and germanes in the gas, r²SCAN+rVV10 with zero-point terms was off by 0.18 eV on average (8%), and missed our mark on the changes between like reactions (0.28 eV off, or about 100% of their mean size). On those molecules ωB97M-V (7%) and CCSD(T) (5%) met our marks. The highest step of one atom's removal didn't predict the measured activation energies of eight whole etches of Si and SiO₂, and missed our mark. Three of those, all by halogens or their atoms, had a stage for which no path to a stable product was found, and the other five were off by 0.8 eV on average (about 80%). These checks, and any counts of repeated searches, are from calculations in our DFT code, another code. The quickest 26 of 28 steps that were searched afresh in both codes had the same sort of outcome, though in one a search found only a part of the path. Their r²SCAN+rVV10 barriers and other energies differed by a mean 0.018 eV (under 2%), and by at most 0.05 eV but for two reaction energies (0.13 and 0.28 eV), whose searches probably found different products. The other 2 weren't compared. RPBE has no dispersion term, so can put a state that dispersion binds, as it does a large adsorbed molecule, far too high. The methods' agreement is therefore also counted without it. A value “on a cluster” is a hybrid's on the slab, corrected to the named method on a cluster that is cut from it, and so isn't independent of that hybrid's."], "members": [{"member": "to *N (a back bond)", "note": "Its own record lists a doubt. Its path starts with one bond already parted, for which no saddle was located.", "r²SCAN+rVV10": -0.61, "CCSD(T) on a cluster": -0.47, "HSE06-D3(BJ)": -0.59, "rev-vdW-DF2": -0.57, "RPBE": -0.12, "ωB97M-V on a cluster": -0.51}, {"member": "to *NH (a back bond)", "note": "Its own record lists a doubt. The bond may stay as a dative one, so this is an addition across it.", "r²SCAN+rVV10": -0.61, "CCSD(T) on a cluster": -0.5, "HSE06-D3(BJ)": -0.59, "rev-vdW-DF2": -0.56, "RPBE": -0.1, "ωB97M-V on a cluster": -0.53}], "agreement": {"margin": 0.03, "all methods but CCSD(T) on a cluster and RPBE and ωB97M-V on a cluster": {"on_each_member's_sign": {"agree": 2, "disagree": 0}, "on_each_pair's_order": {"agree": 0, "disagree": 0, "too_close_to_tell": 1}}, "all methods": {"on_each_member's_sign": {"agree": 2, "disagree": 0}, "on_each_pair's_order": {"agree": 0, "disagree": 0, "too_close_to_tell": 1}}, "HSE06-D3(BJ) against r²SCAN+rVV10": {"on_each_member's_sign": {"agree": 2, "disagree": 0}, "on_each_pair's_order": {"agree": 0, "disagree": 0, "too_close_to_tell": 1}, "mean_difference": 0.02, "mean_absolute_difference_as_percent_of_the_mean_size": 3.3, "mean_absolute_difference_in_changes_between_members_as_percent_of_their_mean_size": null}, "rev-vdW-DF2 against r²SCAN+rVV10": {"on_each_member's_sign": {"agree": 2, "disagree": 0}, "on_each_pair's_order": {"agree": 0, "disagree": 0, "too_close_to_tell": 1}, "mean_difference": 0.045, "mean_absolute_difference_as_percent_of_the_mean_size": 7.4, "mean_absolute_difference_in_changes_between_members_as_percent_of_their_mean_size": null}, "CCSD(T) on a cluster against r²SCAN+rVV10": {"on_each_member's_sign": {"agree": 2, "disagree": 0}, "on_each_pair's_order": {"agree": 0, "disagree": 0, "too_close_to_tell": 1}, "mean_difference": 0.125, "mean_absolute_difference_as_percent_of_the_mean_size": 20.5, "mean_absolute_difference_in_changes_between_members_as_percent_of_their_mean_size": null}, "RPBE against r²SCAN+rVV10": {"on_each_member's_sign": {"agree": 2, "disagree": 0}, "on_each_pair's_order": {"agree": 0, "disagree": 0, "too_close_to_tell": 1}, "mean_difference": 0.5, "mean_absolute_difference_as_percent_of_the_mean_size": 82.0, "mean_absolute_difference_in_changes_between_members_as_percent_of_their_mean_size": null}, "ωB97M-V on a cluster against r²SCAN+rVV10": {"on_each_member's_sign": {"agree": 2, "disagree": 0}, "on_each_pair's_order": {"agree": 0, "disagree": 0, "too_close_to_tell": 1}, "mean_difference": 0.09, "mean_absolute_difference_as_percent_of_the_mean_size": 14.8, "mean_absolute_difference_in_changes_between_members_as_percent_of_their_mean_size": null}}}, {"quantity": "the reaction energy, in eV", "methods_and_checks": ["Plane-wave PAW DFT on slabs in VASP 6.6.1, with no zero-point terms. A learned potential proposed the structures, r²SCAN+rVV10 converged them, and any other method is a single point on those. Where 17 saddles from the same search were set against experiments, mostly for small molecules on silicon and metals, r²SCAN+rVV10's energy from the gas was off by 0.38 eV on average (70% of their mean size), and too low in 16. Against seven measured activation energies of eliminations from silanes, halodisilanes and germanes in the gas, r²SCAN+rVV10 with zero-point terms was off by 0.18 eV on average (8%), and missed our mark on the changes between like reactions (0.28 eV off, or about 100% of their mean size). On those molecules ωB97M-V (7%) and CCSD(T) (5%) met our marks. The highest step of one atom's removal didn't predict the measured activation energies of eight whole etches of Si and SiO₂, and missed our mark. Three of those, all by halogens or their atoms, had a stage for which no path to a stable product was found, and the other five were off by 0.8 eV on average (about 80%). These checks, and any counts of repeated searches, are from calculations in our DFT code, another code. The quickest 26 of 28 steps that were searched afresh in both codes had the same sort of outcome, though in one a search found only a part of the path. Their r²SCAN+rVV10 barriers and other energies differed by a mean 0.018 eV (under 2%), and by at most 0.05 eV but for two reaction energies (0.13 and 0.28 eV), whose searches probably found different products. The other 2 weren't compared. RPBE has no dispersion term, so can put a state that dispersion binds, as it does a large adsorbed molecule, far too high. The methods' agreement is therefore also counted without it. A value “on a cluster” is a hybrid's on the slab, corrected to the named method on a cluster that is cut from it, and so isn't independent of that hybrid's."], "members": [{"member": "to *N (a back bond)", "note": "Its own record lists a doubt. It's to the lowest product found, which is at another bond or site than the path.", "r²SCAN+rVV10": 0.95, "HSE06-D3(BJ)": 1.02, "rev-vdW-DF2": 0.93, "RPBE": 1.39}, {"member": "to *NH (a back bond)", "note": "Its own record lists a doubt. The bond may stay as a dative one, so this is an addition across it.", "r²SCAN+rVV10": 1.76, "CCSD(T) on a cluster": 1.87, "HSE06-D3(BJ)": 1.72, "rev-vdW-DF2": 1.65, "RPBE": 2.46, "ωB97M-V on a cluster": 1.8}], "agreement": {"margin": 0.03, "all methods but RPBE and CCSD(T) on a cluster and ωB97M-V on a cluster": {"on_each_member's_sign": {"agree": 2, "disagree": 0}, "on_each_pair's_order": {"agree": 1, "disagree": 0}}, "all methods": {"on_each_member's_sign": {"agree": 2, "disagree": 0}, "on_each_pair's_order": {"agree": 1, "disagree": 0}}, "HSE06-D3(BJ) against r²SCAN+rVV10": {"on_each_member's_sign": {"agree": 2, "disagree": 0}, "on_each_pair's_order": {"agree": 1, "disagree": 0}, "mean_difference": 0.015, "mean_absolute_difference_as_percent_of_the_mean_size": 4.1, "mean_absolute_difference_in_changes_between_members_as_percent_of_their_mean_size": 13.6}, "rev-vdW-DF2 against r²SCAN+rVV10": {"on_each_member's_sign": {"agree": 2, "disagree": 0}, "on_each_pair's_order": {"agree": 1, "disagree": 0}, "mean_difference": -0.065, "mean_absolute_difference_as_percent_of_the_mean_size": 4.8, "mean_absolute_difference_in_changes_between_members_as_percent_of_their_mean_size": 11.1}, "RPBE against r²SCAN+rVV10": {"on_each_member's_sign": {"agree": 2, "disagree": 0}, "on_each_pair's_order": {"agree": 1, "disagree": 0}, "mean_difference": 0.57, "mean_absolute_difference_as_percent_of_the_mean_size": 42.1, "mean_absolute_difference_in_changes_between_members_as_percent_of_their_mean_size": 32.1}}}]}